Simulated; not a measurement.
{"formula": "ZrTiIr2Sb2", "space_group": "Pm", "property": "band gap", "method": {"name": "HSE06, without phonons or spin–orbit coupling, but for the values that name the coupling", "program": "dft", "known_error": "In our tests on nine compounds of Pd, Pt or Ir without moments, none an oxide, fluoride or chloride, HSE06 missed the measured gap by 0.3 eV on average, either way."}, "notes": ["In our tests on eight semiconductors of Ru or Ir, HSE06's gaps were 0.3 eV wider than measured on average, and r²SCAN's were the nearer in six.", "The change that spin–orbit coupling makes to the gap is from HSE06 made self-consistent with it.", "HSE06's band edges weren't searched for again with the coupling, so its gap with that may really be narrower.", "Coordinates of k are in the reciprocal axes of the conventional cell."], "caution": "The crystal's structure or ground state is in some doubt; see the notes after the results.", "values": {"band_gap_eV": 1.79, "gap_type": "indirect", "valence_top_at": "Γ", "conduction_bottom_at": "zone-boundary point k = (0, 0.5, 0.5)", "least_direct_gap_eV": 1.85, "least_direct_gap_at": "Γ", "band_gap_with_spin_orbit_eV": 1.66, "least_direct_gap_with_spin_orbit_eV": 1.72}, "structure": {"cell": {"a": 8.819, "b": 4.411, "c": 13.226, "beta": 109.46}, "sites": [["Zr", "1a", 0, 0, 0], ["Zr", "1a", 0.2511, 0, 0.4985], ["Zr", "1a", 0.5016, 0, -0.0001], ["Zr", "1b", 0.1245, 0.5, 0.7482], ["Ti", "1a", 0.7476, 0, 0.4962], ["Ti", "1b", 0.3769, 0.5, 0.2499], ["Ti", "1b", 0.6246, 0.5, 0.7461], ["Ti", "1b", 0.8746, 0.5, 0.2501], ["Ir", "1a", 0.1871, 0, 0.8744], ["Ir", "1a", 0.441, 0, 0.3713], ["Ir", "1a", 0.6868, 0, 0.8693], ["Ir", "1a", 0.9323, 0, 0.3726], ["Ir", "1b", 0.0644, 0.5, 0.1301], ["Ir", "1b", 0.3196, 0.5, 0.6249], ["Ir", "1b", 0.5667, 0.5, 0.1292], ["Ir", "1b", 0.806, 0.5, 0.6193], ["Sb", "1a", 0.1257, 0, 0.2513], ["Sb", "1a", 0.3784, 0, 0.7487], ["Sb", "1a", 0.6266, 0, 0.2504], ["Sb", "1a", 0.8695, 0, 0.744], ["Sb", "1b", 0.2521, 0.5, 0.0035], ["Sb", "1b", 0.5017, 0.5, 0.4954], ["Sb", "1b", 0.7507, 0.5, 0.9987], ["Sb", "1b", 0.9957, 0.5, 0.4966]], "relaxed_in": "r²SCAN", "starting_structure": "a calculated one from the Open Quantum Materials Database"}, "ground_state": {"method": "r²SCAN", "program": "dft", "energy_above_hull_meV_per_atom": 12, "band_gap_eV": 1.21, "band_gap_with_spin_orbit_eV": 1.07, "magnetic_order": "none"}, "notes_on_the_results": {"notes": ["The remaining notes are on the crystal's structure and ground state.", "The ground state's band edges weren't searched for again with spin–orbit coupling, so its gap with that may be too wide."]}, "run_times": {"this_property": ["HSE06 single point with band energies (24 atoms, 36 k-points, bands at 8 k-points): 72 s on 32 vCPUs (AMD EPYC).", "HSE06 single point with band energies (24 atoms, 12 k-points, bands at 1 k-point): 33 s on 16 vCPUs (AMD EPYC).", "HSE06+SOC single point with band energies (24 atoms, 12 k-points, bands at 1 k-point): 3.4 min on 32 vCPUs (AMD EPYC).", "Together these used 2.6 vCPU-hours."]}}